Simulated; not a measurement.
{"formula": "Sr2Co(PO4)2", "space_group": "P2_1/c", "property": "effective masses", "method": {"name": "r²SCAN+U without spin–orbit coupling or phonons, as the bare bands' conductivity masses, averaged over each edge's carriers at 300 K", "program": "The DFT code and BoltzTraP2 26.3.1"}, "notes": ["A carrier's mass is the harmonic mean over directions.", "The distance to the next band is the least at one k-point, among the states within 0.1 eV of the edge.", "A density-of-states mass is that of one band with both spins which would hold as many carriers.", "The moments are held in their order, which a real crystal may have lost at 300 K. Another order, even of nearly the same energy, can halve or double a heavy mass.", "Values are capped at 50 mₑ. A heavier mass is only rough, and the interpolation's noise can make it far too light.", "These masses can depend strongly on the U, and with the same U two codes differed by a quarter in one of our tests. Real carriers in such a crystal may hop as small polarons, which are left out.", "Coordinates of k are in the reciprocal axes of the conventional cell.", "The remaining notes are on the crystal's structure and ground state.", "In our tests on oxides, the gap in r²SCAN with a U missed measured ones by 0.5 eV on average, and was about as often too wide as too narrow.", "r²SCAN+U can choose the wrong magnetic order, or give one to a crystal that really has none."], "caution": "Some of these results are doubtful; see the notes after them.", "values": {"electron_mass_mₑ": "over 50", "electron_masses_by_direction_mₑ": {"at 2° from c": "over 50", "at 2° from the normal to the bc plane": "over 50", "along b": "over 50"}, "electron_density_of_states_mass_mₑ": 23, "effective_density_of_conduction_states_at_300_K_per_cm3": 2.7e+21, "conduction_bottom_at": "Γ", "distance_to_the_next_conduction_band_of_its_spin_eV": 0.0, "distance_to_the_conduction_bottom_of_the_other_spin_eV": 0.01, "hole_mass_mₑ": "over 50", "hole_masses_by_direction_mₑ": {"along c": 25, "along b": "over 50", "normal to the bc plane": "over 50"}, "hole_density_of_states_mass_mₑ": 14, "effective_density_of_valence_states_at_300_K_per_cm3": 1.3e+21, "valence_top_at": "near k = (0.36, 0, −0.52)", "distance_to_the_next_valence_band_of_its_spin_eV": 0.0, "distance_to_the_valence_top_of_the_other_spin_eV": 0.02}, "structure": {"cell": {"a": 11.716, "b": 10.018, "c": 9.068, "beta": 97.35}, "sites": [["Sr", "4e", 0.1515, 0.1497, 0.6677], ["Sr", "4e", 0.1896, 0.728, 0.3376], ["Sr", "4e", 0.4946, 0.6139, 0.6965], ["Co", "2a", 0, 0, 0], ["Co", "4e", 0.3239, 0.1092, 0.3734], ["P", "4e", 0.0417, 0.0699, 0.2928], ["P", "4e", 0.2868, 0.0729, 0.9903], ["P", "4e", 0.3737, 0.6032, 0.0645], ["O", "4e", 0.0207, 0.1549, 0.1452], ["O", "4e", 0.0576, 0.575, 0.7393], ["O", "4e", 0.0657, 0.5843, 0.1296], ["O", "4e", 0.1485, 0.124, 0.3898], ["O", "4e", 0.165, 0.0199, 0.9318], ["O", "4e", 0.2951, 0.7106, 0.1154], ["O", "4e", 0.2918, 0.1281, 0.1478], ["O", "4e", 0.3161, 0.1864, 0.8848], ["O", "4e", 0.3412, 0.0414, 0.6041], ["O", "4e", 0.3605, 0.6043, 0.8913], ["O", "4e", 0.3735, 0.5389, 0.4723], ["O", "4e", 0.5022, 0.132, 0.3637]], "relaxed_in": "r²SCAN+U (U = 2.3 eV on Co)", "starting_structure": "a measured one from the Crystallography Open Database"}, "ground_state": {"method": "r²SCAN+U", "program": "dft", "energy_above_hull_meV_per_atom": 0, "magnetic_order": "ferrimagnetic", "kind_of_order_is_decided_in_this_method": false}, "notes_on_the_results": {"notes": ["Electrons, whose edge lies at Γ: 410 mₑ at 2° from c, 3500 at 2° from the normal to the bc plane and 5400 along b, with a harmonic mean of 1000. Their density-of-states mass, that of one band with both spins which would hold as many carriers as all their valleys do, is 22.6 mₑ. At the edge's own wavevector, the next band of its spin lies 0.02 eV higher. Among the states within 0.1 eV of the edge, that vertical distance falls to zero. The other spin's edge lies about 0.01 eV higher.", "Holes, whose edge lies at a point near k = (0.36, 0, −0.52): 25.0 mₑ along c, 90 along b and 210 normal to the bc plane, with a harmonic mean of 54. Their density-of-states mass, that of one band with both spins which would hold as many carriers as all their valleys do, is 13.9 mₑ. At the edge's own wavevector, the next band of its spin lies 0.01 eV lower. Among the states within 0.1 eV of the edge, that vertical distance falls to zero. The other spin's edge lies about 0.02 eV lower.", "HSE06 puts the conduction bottom at zone-boundary point k = (0, 0.5, 0), so the electrons' masses may differ from these.", "HSE06 puts the valence top at zone-boundary point k = (0, 0.5, 0), so the holes' masses may differ from these.", "A check of the slopes at some points suggests that the interpolation makes the electrons about 9% too heavy.", "The remaining notes are on the crystal's structure and ground state.", "The magnetic order is undecided, since the lowest states are too close to rank with confidence."], "on_the_method": {"known_error": "We have no test on magnets or on bands as narrow as its electrons' and holes', whose masses depend strongly on the functional and the U, and whose real carriers often hop as small polarons."}}, "run_times": {"this_property": ["r²SCAN+U single point with band energies, 7 runs (78 atoms, 40 k-points, spin-polarised): from 2.6 min (bands at 1 k-point) to 18 min (bands at 160 k-points) on 16 vCPUs (AMD EPYC), summing to 71 min.", "BoltzTraP2, band interpolation and Boltzmann transport (78 atoms, 25 bands, 72 irreducible k-points): 6 s on 4 vCPUs (AMD EPYC).", "Together these used 19 vCPU-hours."]}}